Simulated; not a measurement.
{"formula": "Na6VO5Br", "space_group": "F-43m", "property": "electric field gradients and quadrupole couplings", "method": {"name": "r²SCAN", "program": "dft", "known_error": "In our tests on 74 crystals, 83 quadrupole couplings of various elements lay typically 10% from the measured ones, and within 25% four times in five, though small ones can be far off."}, "notes": ["The gradients are for atoms at rest. Vzz is the tensor's principal value of largest size. A coupling is the size of eQVzz/h, for the isotope's tabulated quadrupole moment Q (Stone, IAEA, INDC(NDS)-0833, 2021). A site's number counts its element's sites in the structure's order.", "The remaining notes are on the crystal's structure and ground state.", "In a chromate or an alkali metal's vanadate, the gap in r²SCAN can be too wide, as four were by 15 to 23% in our tests."], "values": {"sites": {"Na": {"Vzz_1e21_V_per_m2": 2.51, "asymmetry": 0.42, "Vzz_axis": "along ⟨110⟩", "isotope": "23Na", "quadrupole_coupling_size_MHz": 6.31, "highest_NQR_line_MHz": 3.25}, "V": {"Vzz_1e21_V_per_m2": 0.0}, "O1": {"Vzz_1e21_V_per_m2": 0.0}, "O2": {"Vzz_1e21_V_per_m2": 1.96, "asymmetry": 0.0, "isotope": "17O", "quadrupole_coupling_size_MHz": 1.21, "highest_NQR_line_MHz": 0.364}, "Br": {"Vzz_1e21_V_per_m2": 0.0}}}, "structure": {"cell": {"a": 9.554}, "sites": [["Na", "24f", 0.2352, 0, 0], ["V", "4c", 0.25, 0.25, 0.25], ["O", "4a", 0, 0, 0], ["O", "16e", 0.3537, 0.3537, 0.3537], ["Br", "4d", 0.75, 0.75, 0.75]], "relaxed_in": "r²SCAN", "starting_structure": "a calculated one, made by putting other elements into a structure from the Materials Project or the Crystallography Open Database and relaxing it with the learned potential PET-OMat"}, "ground_state": {"method": "r²SCAN", "program": "dft", "energy_above_hull_meV_per_atom": 5, "magnetic_order": "none"}, "run_times": {"this_property": ["r²SCAN single point with electric field gradients (13 atoms, 6×6×6 k-mesh): 10 s on 4 vCPUs (Intel Xeon)."]}}